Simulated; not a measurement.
{"formula": "TlCu2SnF8", "space_group": "P-1", "property": "Mössbauer parameters", "of": {"nucleus": "119Sn"}, "method": {"name": "r²SCAN", "program": "dft", "known_error": "In our tests its isomer shifts missed 27 measured ones by 0.12 mm/s on average, and its splittings were typically a quarter off, and too large for tin(II)."}, "notes": ["The parameters are for atoms at rest. Velocities are for the γ ray of 23.87 keV. They are calculated without the U, on the structure and in the magnetic order that r²SCAN+U gave. The splitting has the sign of eQVzz, for the excited level's tabulated quadrupole moment Q of −132 mb (Stone, IAEA, INDC(NDS)-0833, 2021).", "The hyperfine field rests on the calculated magnetic order, leaves out its orbital and dipolar parts, and isn't given as a value. At Sb in Pd₂MnSb it was 15% too large (Phys. Rev. C 13, OSTI 7362589).", "The isomer shift is against CaSnO₃ or SnO₂, from the density at the nucleus by a straight line that is fitted to the measured shifts of 27 sites. How well it ranks similar crystals hasn't been tested.", "Spin–orbit coupling is left out, which can move the gradients at and beside Tl and Sn. In our tests it moved some heavy elements' by next to nothing, and Bi's in Bi₂Se₃ by over half.", "The gradients are those of the magnetic state, whose order, uneven filling of the orbitals or slight distortion can give a site a gradient or an asymmetry that the structure's symmetry forbids.", "The remaining notes are on the crystal's structure and ground state.", "r²SCAN+U can choose the wrong magnetic order, or give one to a crystal that really has none.", "With a U, an order of the d orbitals can distort a crystal far more than it really does."], "caution": "The crystal's structure or ground state is in some doubt; see the notes after the results.", "structure": {"cell": {"a": 5.293, "b": 7.699, "c": 10.27, "alpha": 74.65, "beta": 87.09, "gamma": 71.77}, "sites": [["Tl", "2i", 0.1363, 0.39, 0.8417], ["Cu", "2i", 0.1235, 0.2904, 0.509], ["Cu", "2i", 0.3897, 0.7192, 0.9797], ["Sn", "2i", 0.2389, 0.9976, 0.2554], ["F", "2i", 0.0219, 0.7736, 0.8573], ["F", "2i", 0.051, 0.0624, 0.6292], ["F", "2i", 0.0888, 0.5398, 0.3846], ["F", "2i", 0.1826, 0.8537, 0.1309], ["F", "2i", 0.2857, 0.1551, 0.3717], ["F", "2i", 0.3333, 0.4833, 0.0938], ["F", "2i", 0.4709, 0.9464, 0.8636], ["F", "2i", 0.4933, 0.2242, 0.6333]], "relaxed_in": "r²SCAN+U (U = 3 eV on Cu)", "starting_structure": "a calculated one from the Alexandria database"}, "values": {"sites": {"Sn": {"isomer_shift_mm_per_s": -0.17, "quadrupole_splitting_mm_per_s": 0.33, "Vzz_1e21_V_per_m2": -3.8, "asymmetry": 0.62, "Vzz_axis": "towards a neighbouring F", "contact_hyperfine_field_T": null}}}, "ground_state": {"method": "r²SCAN+U", "program": "dft", "energy_above_hull_meV_per_atom": 79, "magnetic_order": "ferromagnetic", "kind_of_order_is_decided_in_this_method": false}, "notes_on_the_results": {"notes": ["At Sn the calculation gives a contact hyperfine field of −10.8 T, counted as positive along the crystal's net spin moment.", "By Löwdin's projections, Sn's valence shell holds 0.73 s and 1.19 p electrons, of which the p orbital along the axis of Vzz holds 0.40 electrons, and the two across it 0.40 each on average. These counts move charge from anions to cations, so they compare only between sites with like neighbours, and to about 0.03 electron. In our tests an imbalance of under 0.2 electron followed the gradient poorly. In a few test crystals an s electron was worth about +3.6 mm/s of shift, and a p electron −0.4.", "The remaining notes are on the crystal's structure and ground state.", "The crystal's relaxation began in space group P-1 with 12 atoms in the primitive cell, and didn't keep that symmetry.", "The lowest calculated mixture of competing phases rests on the fitted energy of Cu, with which that metal's compounds are usually off by 0.1 eV for each of its atoms, and seldom by over 0.3. Alloys and other metal-rich compounds of Cu are left out in r²SCAN+U, and one of them might lower the mixture.", "The magnetic order is undecided, since an order that lay near or below parallel spins in rougher runs has no final run on this structure.", "The electrons with a U may settle in several states, and this is the lowest that a search found in this cell.", "The ground state's Fermi level lies about 0.3 eV above a gap of about 1.3 eV, with 2 electrons between them for every 24 atoms, and about 0.3 eV below a gap of about 1.2 eV, with 2 holes between them for every 24 atoms.", "The crystal comes out as a metal with its U, which suits insulators: a U favours moments, and an order of charges or orbitals that would open a gap can be missed."]}, "run_times": {"this_property": ["r²SCAN single point, 3 runs (48 atoms, spin-polarised): from 1.7 min (12 k-points) to 12 min (144 k-points) on 16 vCPUs (Intel Xeon), summing to 24 min.", "r²SCAN single point with electric field gradients, 2 runs (48 atoms, spin-polarised): 6.6 min (90 k-points) and 11 min (144 k-points) on 16 vCPUs (Intel Xeon).", "Together these used 11 vCPU-hours."]}}